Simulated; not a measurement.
{"reaction": "BBr3(NH3) → BBr3 + NH3", "what": "Loss of NH3 from amminetribromoboron as a neutral molecule, in the gas", "ligands": {"NH3": "ammine"}, "about": "Each species is calculated as one uncharged molecule in vacuum, in its lowest form found, whatever its form in a real solid, liquid or vapour. Molecules are chosen to fill series, and some have never been made.", "series": ["Loss of NH3 from MBr3(NH3) as a neutral molecule, in the gas", "Loss of L from BBr3L as a neutral molecule, in the gas", "Loss of NH3 from B(NH3)Z3 as a neutral molecule, in the gas"], "method": {"program": "The DFT code, in Gaussian basis sets, with all electrons and scalar relativity (X2C).", "structures": "Shapes, conformers and spins were searched with the learned potential OrbMol-v2. The lowest few of each spin were then relaxed in PBE0-D3(BJ), which also gave the harmonic vibrations. That used x2c-TZVPPall on C and H, and the energies' basis on other atoms.", "energies": "Single points on those structures, each with a search for lower electronic states, in x2c-TZVPPall (quadruple zeta from K on) with added diffuse functions, and with no counterpoise correction. Open shells are unrestricted, and so is a singlet where that lowers it. Each species has the spin that is lowest in ωB97M-V, which is the main method. ωB97M(2) is a double hybrid.", "CCSD(T)": "On restricted Hartree–Fock orbitals, in x2c-TZVPPall, plus MP2's change on going to x2c-QZVPPall with added diffuse functions. Hf to Hg instead have cc-pwCVTZ-PP and cc-pwCVQZ-PP, with core potentials. The valence is correlated, with any shells just under it, and the rest is frozen. It isn't extrapolated to a complete basis.", "thermal_terms": "An ideal gas at 1 bar, of rigid rotors with PBE0-D3(BJ)'s unscaled harmonic vibrations. The entropy of modes under about 100 cm⁻¹ is damped by Grimme's formula. Only one conformer counts, so entropies and free energies of floppy molecules are rough. All the methods share these terms, and the spin–orbit shift.", "charges_and_bond_orders": "Intrinsic charges and spin populations come from the DFT code's own form of intrinsic atomic orbitals, and bond orders are Wiberg–Mayer indices in similar orbitals.", "spin_orbit_coupling": "Only degenerate radicals' first-order lowering is counted, from their PBE0 orbitals, or for a free atom from the DFT code's built-in PBE atom."}, "check_against_measurements": "On 25 measured binding enthalpies of neutral ligands (mostly CO on transition metals, and amines and ethers on group 13), ωB97M-V is off by a mean of 13 kJ/mol (12%), and misses the marks that were set beforehand. Its changes between like molecules are 52% off, and 23 of the 27 clear ones have the right sign. The other methods' mean errors are PBE0-D3(BJ) 14% (a miss), r²SCAN-D4 17% (a miss), ωB97M(2) 27% (a miss), CCSD(T) 9.9% on 18. CCSD(T)'s leaves out 2 cases with a free Cu atom or opposed spins, withheld by a rule made after this check showed that such values can be far off.", "check_of_the_search": "Of 139 random reactions that were searched again, with 2.5 times the effort and other random starts, 0 of 263 species and 2 of 32 saddles came out over 4 kJ/mol lower. The largest fall in a barrier was 41 kJ/mol (13%). The reaction enthalpies moved by a mean of 0.1 kJ/mol (0.04%). That leaves out 1 whose repeat hadn't ended.", "products_less_reactants": {"enthalpy_at_298_K_kJ_per_mol": {"ωB97M-V": 112.3, "PBE0-D3(BJ)": 116.0, "r²SCAN-D4": 106.9, "ωB97M(2)": 113.2, "CCSD(T)": 111.3}, "agreement": "The 5 values agree on its sign. They span 9 kJ/mol, or 8% of ωB97M-V's.", "its_parts_kJ_per_mol": {"ωB97M-V electronic energy": 125.4, "spin–orbit shift": 0.0, "PBE0-D3(BJ) zero-point energy": -17.6, "heating to 298 K": 4.5}, "PBE0-D3(BJ)_entropy_at_298_K_J_per_mol_K": 152, "ωB97M-V_Gibbs_energy_at_1_bar_kJ_per_mol": {"298 K": 67, "500 K": 36, "700 K": 6}, "D3(BJ)_dispersion's_part_of_PBE0's_value_kJ_per_mol": 10.7}, "the_broken_bond_in_PBE0-D3(BJ)": {"ligand": "NH3", "distances_Å": {"B–N": 1.6}, "bond_order": 0.74, "relaxed_force_constant_N_per_m": 237, "ligand's_intrinsic_charge_e": 0.49, "ligand's_Bader_charge_e": 0.07, "electronic_energy_to_part_the_unrelaxed_fragments_kJ_per_mol": 219, "their_relaxation_afterwards_kJ_per_mol": {"the rest": -89, "the ligand": -1}}, "ceilings_on_the_rate": {"method": "A rough ceiling, as no path was searched: the equilibrium constant, times the rate at which the two products would rejoin if every collision of hard spheres 5 Å across did so, and at most kT/h. A barrier to rejoining, a change of spin or the need to line up makes the real rate lower, perhaps by powers of ten. It's the forward rate alone, in the high-pressure limit, so a small molecule at a reactor's pressure can be far slower, and a surface far faster. The rates aren't checked against measurements, and an error of 10 kJ/mol changes one 8-fold at 300 °C. The methods share their entropies, whose error can be tenfold too, and isn't in the spread.", "200 °C": {"log10_of_the_rate_per_s": {"ωB97M-V": 5.5, "PBE0-D3(BJ)": 5.1, "r²SCAN-D4": 6.1, "ωB97M(2)": 5.4, "CCSD(T)": 5.6}, "spread_across_methods_in_powers_of_ten": 1.0, "in_ωB97M-V": {"set_by": "the products' parting", "ΔH_kJ_per_mol": 112, "log10_of_the_prefactor_of_exp(−ΔH/RT)_per_s": 17.9}}, "300 °C": {"log10_of_the_rate_per_s": {"ωB97M-V": 7.7, "PBE0-D3(BJ)": 7.3, "r²SCAN-D4": 8.1, "ωB97M(2)": 7.6, "CCSD(T)": 7.7}, "spread_across_methods_in_powers_of_ten": 0.8, "in_ωB97M-V": {"set_by": "the products' parting", "ΔH_kJ_per_mol": 111, "log10_of_the_prefactor_of_exp(−ΔH/RT)_per_s": 17.8}}, "400 °C": {"log10_of_the_rate_per_s": {"ωB97M-V": 9.1, "PBE0-D3(BJ)": 8.8, "r²SCAN-D4": 9.6, "ωB97M(2)": 9.1, "CCSD(T)": 9.2}, "spread_across_methods_in_powers_of_ten": 0.7, "in_ωB97M-V": {"set_by": "the products' parting", "ΔH_kJ_per_mol": 110, "log10_of_the_prefactor_of_exp(−ΔH/RT)_per_s": 17.7}}}, "species": [{"species": "BBr3(NH3)", "name": "amminetribromoboron", "formula": "H3BBr3N", "spin": "singlet", "starts_relaxed": {"by the learned potential": 32, "by DFT, until clearly higher": 3}, "in_PBE0-D3(BJ)": {"bonds_to_the_centre": [{"ligand": "Br", "count": 3, "distances_Å": {"B–Br": 1.992}, "bond_order": 0.99, "relaxed_force_constant_N_per_m": 194, "ligand's_intrinsic_charge_e": -0.17}, {"ligand": "NH3", "count": 1, "distances_Å": {"B–N": 1.6}, "bond_order": 0.74, "relaxed_force_constant_N_per_m": 237, "ligand's_intrinsic_charge_e": 0.49}], "angles_degrees": {"Br–B–Br": [113], "Br–B–N": [105]}, "centre's_charge_e": {"intrinsic": 0.01, "Bader": 1.67}, "dipole_moment_D": 5.76, "highest_filled_level_eV": -7.45, "orbital_gap_eV": 6.38, "zero_point_energy_kJ_per_mol": 124.0, "entropy_at_298_K_J_per_mol_K": 365, "strongest_harmonic_infrared_bands_[cm⁻¹,km/mol]": [[612, 218], [977, 273], [1386, 209], [1628, 62], [3563, 78]], "atoms_Å": "B 0.000 0.000 0.000; Br 1.211 -1.387 -0.760; Br -1.305 0.720 -1.321; Br -0.840 -0.546 1.721; N 0.950 1.233 0.368; H 1.649 0.942 1.048; H 1.422 1.570 -0.468; H 0.398 1.990 0.765"}}, {"species": "BBr3", "name": "boron tribromide", "formula": "BBr3", "spin": "singlet", "starts_relaxed": {"by the learned potential": 16, "by DFT, until clearly higher": 3}, "in_PBE0-D3(BJ)": {"bonds_to_the_centre": [{"ligand": "Br", "count": 3, "distances_Å": {"B–Br": 1.894}, "bond_order": 1.24, "relaxed_force_constant_N_per_m": 291, "ligand's_intrinsic_charge_e": 0.02}], "angles_degrees": {"Br–B–Br": [120]}, "centre's_charge_e": {"intrinsic": -0.05, "Bader": 1.67}, "dipole_moment_D": 0.0, "highest_filled_level_eV": -8.27, "orbital_gap_eV": 6.2, "zero_point_energy_kJ_per_mol": 15.8, "entropy_at_298_K_J_per_mol_K": 324, "strongest_harmonic_infrared_bands_[cm⁻¹,km/mol]": [[834, 570]], "atoms_Å": "B 0.000 0.000 0.000; Br 0.045 -1.893 -0.015; Br -1.156 0.911 1.192; Br 1.111 0.983 -1.178"}}, {"species": "NH3", "name": "ammonia", "formula": "H3N", "smiles": "N", "spin": "singlet"}], "run_times": ["search over shapes, conformers and spins, with the learned potential OrbMol-v2, 3 runs (4 to 8 atoms): 11 to 41 s each on 4 vCPUs (AMD EPYC).", "PBE0-D3(BJ) relaxations and vibrations, in the DFT code, 3 runs (4 to 8 atoms): 7 to 495 s each on 4 vCPUs (AMD EPYC).", "single points in four functionals, with PBE0's charges and bond orders, in the DFT code, 3 runs (4 to 8 atoms): 15 to 101 s each on 4 vCPUs (AMD EPYC).", "CCSD(T) in a triple-zeta basis, and MP2 in a quadruple-zeta one, in the DFT code (8 atoms): 64 s on 16 vCPUs (AMD EPYC).", "CCSD(T) in a triple-zeta basis, and MP2 in a quadruple-zeta one, in the DFT code (4 atoms): 27 s on 8 vCPUs (AMD EPYC).", "CCSD(T) in a triple-zeta basis, and MP2 in a quadruple-zeta one, in the DFT code (4 atoms): 3 s on 4 vCPUs (AMD EPYC).", "PBE0-D3(BJ) single points of the two unrelaxed fragments, in the DFT code (4 atoms): 11 s on 4 vCPUs (AMD EPYC)."]}